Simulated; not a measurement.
{"formula": "La6NiAg", "space_group": "I4/mmm", "property": "relaxed structure and formation energy", "method": {"name": "r²SCAN", "program": "dft", "known_error": "On magnetic metals in our tests, it missed measured formation enthalpies by 0.08 eV per atom and volumes by 2% on average. Its competing phases and elements may have used any of our builds. Put on one zero, their energies agreed within 0.13 meV per atom in nine of ten, but about one magnetic run in fifty ended in another state."}, "notes": ["The hull is built from a list of measured and predicted phases of these elements, in the same method. Most of those were relaxed by a learned potential and then loosely by DFT, which in a few left the potential's cell as it was.", "In our tests the cohesive energies of 22 transition metals missed by 0.4 eV per atom on average, and a compound carries its elements' errors in proportion.", "The states at the Fermi level are averaged over about 0.1 eV.", "A label such as La1 counts that element's sites, in the structure's order.", "The formation energy is relative to double hcp La, ferromagnetic fcc Ni and fcc Ag.", "Our list of phases has no other structure of this formula, so none was compared.", "r²SCAN can give a metal moments that are too large, or that the real one lacks, and can choose the wrong order."], "values": {"formation_energy_eV_per_atom": -0.093, "energy_above_hull_meV_per_atom": 60, "cohesive_energy_eV_per_atom": 3.98, "band_gap_eV": 0.0, "states_at_fermi_level_per_eV_per_atom": 1.13, "unenhanced_sommerfeld_coefficient_mJ_per_K2_per_mol_of_atoms": 2.67, "density_g_per_cm3": 6.56, "volume_Å3_per_atom": 31.63, "magnetic_order": "antiferromagnetic", "kind_of_order_is_decided_in_this_method": true, "net_moment_μB_per_formula_unit": 0.0, "dimensions_of_bonding": 3, "is_polar": false, "nearest_neighbours_Å": {"La–Ag": 3.2, "La–Ni": 3.2, "La–La": 3.55}, "neighbours": {"La1": "12 La (4 at 3.76, 4 at 3.78 and 4 at 3.79 Å) [cuboctahedron]", "La2": "2 Ni at 3.20 Å, 2 Ag at 3.20 Å and 9 La at 3.55 to 3.79 Å", "Ni": "8 La at 3.20 Å [cube]", "Ag": "8 La at 3.20 Å [cube]"}, "shortest_distances_of_other_pairs_Å": {"Ni–Ag": 3.76}, "energy_above_that_mixture_meV_per_atom": 60}, "structure": {"cell": {"a": 5.324, "c": 17.857}, "sites": [["La", "4e", 0, 0, 0.2504], ["La", "8g", 0, 0.5, 0.0994], ["Ni", "2a", 0, 0, 0], ["Ag", "2b", 0, 0, 0.5]], "relaxed_in": "r²SCAN", "before_relaxation": {"source": "a calculated one from the Alexandria database", "space_group": "C2/m", "cell": {"a": 18.441, "b": 5.282, "c": 5.299, "beta": 106.35}, "sites": [["La", "4i", 0.1009, 0, 0.6083], ["La", "4i", 0.2478, 0, 0.261], ["La", "4i", 0.3994, 0, 0.8997], ["Ni", "2a", 0, 0, 0], ["Ag", "2d", 0, 0.5, 0.5]]}}, "notes_on_the_results": {"notes": ["DFT reaches this structure both by itself and after a learned potential has taken the relaxation's first steps. No distortion of lower symmetry was looked for, except any that an order of spins or orbitals brings, so the crystal may be unstable against one.", "The crystal's relaxation began in space group C2/m with 8 atoms in the primitive cell, and ended within 0.03 Å of the higher symmetry of space group I4/mmm."]}, "run_times": {"relaxation_and_ground_state": ["The learned potential PET-OMat, first guess at the structure, which DFT may not use (8 atoms): 6 s on 4 vCPUs (AMD EPYC).", "r²SCAN single point, 15 runs (8 atoms): from 14 s (135 k-points, light settings) to 3.4 min (135 k-points, spin-polarised, light settings) on 4 vCPUs (Intel Xeon), summing to 23 min.", "r²SCAN single point, 17 runs (16 atoms, spin-polarised): from 24 s (64 k-points, light settings) to 4.1 min (80 k-points, light settings) on 16 vCPUs, summing to 31 min.", "r²SCAN relaxation, 7 runs: from 33 s (8 atoms, 64 k-points, spin-polarised, 4 steps) to 2.9 min (8 atoms, 147 k-points, spin-polarised, 17 steps) on 16 vCPUs, summing to 11 min.", "r²SCAN relaxation (16 atoms, 72 k-points, spin-polarised, 7 steps): 31 min on 16 vCPUs (AMD EPYC).", "r²SCAN relaxation (16 atoms, 196 k-points, spin-polarised, 3 steps): 22 min on 32 vCPUs (Intel Xeon).", "r²SCAN single point (16 atoms, 168 k-points, spin-polarised): 23 min on 16 vCPUs (Intel Xeon).", "r²SCAN single point with band energies (16 atoms, 196 k-points, bands at 57 k-points, spin-polarised): 46 s on 16 vCPUs (AMD EPYC).", "Together these used 39 vCPU-hours."]}}